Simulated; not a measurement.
{"formula": "Rb8I4Br3Cl", "space_group": "R-3m", "property": "effective masses", "method": {"name": "r²SCAN+rVV10 without spin–orbit coupling or phonons, as the bare bands' conductivity masses, averaged over each edge's carriers at 300 K", "program": "The DFT code and BoltzTraP2 26.3.1", "known_error": "We have no test on bands as narrow as its holes', whose masses depend strongly on the functional, and whose real carriers often hop as small polarons, while in our tests the electrons' masses of 12 semiconductors were 8% off HSE06's."}, "notes": ["A carrier's mass is the harmonic mean over directions.", "The distance to the next band is the least at one k-point, among the states within 0.1 eV of the edge.", "Spin–orbit coupling on its heavy atoms can change the masses markedly.", "Spin–orbit coupling splits a degenerate valence top, and can make the holes' density-of-states mass lighter.", "The calculated cell is nearly 4 copies of a smaller one. That folds the bands, so the next band can be the same one, brought from another wavevector.", "The remaining notes are on the crystal's structure and ground state.", "The gap of a halide in r²SCAN+rVV10 is typically 25 to 35% too narrow, by our tests.", "With spin–orbit coupling a gap in r²SCAN+rVV10 is usually too narrow, so it needn't be nearer the real one than the gap without."], "values": {"electron_mass_mₑ": 0.38, "electron_masses_by_direction_mₑ": {"in the ab plane": 0.38, "along c": 0.36}, "electron_density_of_states_mass_mₑ": 0.37, "effective_density_of_conduction_states_at_300_K_per_cm3": 5.6e+18, "distance_to_the_next_conduction_band_eV": 0.83, "hole_mass_mₑ": 4.2, "hole_masses_by_direction_mₑ": {"in the ab plane": 2.9, "along c": 31}, "hole_density_of_states_mass_mₑ": 6.4, "effective_density_of_valence_states_at_300_K_per_cm3": 4e+20, "distance_to_the_next_valence_band_eV": 0.0}, "structure": {"cell": {"a": 9.938, "c": 24.418}, "sites": [["Rb", "6c", 0, 0, 0.2439], ["Rb", "18h", 0.1639, 0.8361, 0.5761], ["I", "3a", 0, 0, 0], ["I", "9e", 0.5, 0, 0], ["Br", "9d", 0.5, 0, 0.5], ["Cl", "3b", 0, 0, 0.5]], "relaxed_in": "r²SCAN+rVV10", "starting_structure": "a calculated one from the Alexandria database"}, "ground_state": {"method": "r²SCAN+rVV10", "program": "dft", "energy_above_hull_meV_per_atom": 10, "magnetic_order": "none"}, "notes_on_the_results": {"notes": ["Two bands meet at the valence top, to within 5 meV."]}, "run_times": {"this_property": ["r²SCAN+rVV10 single point with band energies, 5 runs (16 atoms, 16 k-points): from 13 s (bands at 16 k-points) to 60 s (bands at 320 k-points) on 16 vCPUs (Intel Xeon), summing to 2.7 min.", "BoltzTraP2, band interpolation and Boltzmann transport (16 atoms, 10 bands, 128 irreducible k-points): 4 s on 4 vCPUs (AMD EPYC).", "Together these used 43 vCPU-minutes."]}}